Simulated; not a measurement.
{"formula": "C8H2Cu2N12O", "space_group": "C2/c", "property": "magnetic ordering temperature, exchange couplings and magnons", "method": {"name": "r²SCAN+rVV10 fit to collinear orders' energies, with a classical Monte Carlo", "program": "The DFT code and UppASD 6.0.2", "known_error": "Our tests had too few crystals with such spins to give its error."}, "notes": ["These values belong to the calculated collinear order, which may well not be the real one, and another order would have others.", "The couplings are from the energies of collinear orders, with the relaxed crystal held. 20 runs were made, in cells of up to 100 atoms. The k-meshes have 8 to 16 points.", "This fit gave KCuF₃ five times its measured temperature, so with spins on Cu its temperatures may be far too high.", "The model leaves out anisotropy, which can hold a collinear order against a small gain.", "The Curie–Weiss temperature is much rougher than an ordering temperature, and can have the wrong sign where couplings compete.", "A coupling's neighbours are the number of such pairs that an atom of its first site has, on average.", "With the same couplings, quantum spins S would have mean-field and Curie–Weiss temperatures (S + 1)/S times as large as these classical ones.", "An element's sites are numbered as they come in the structure.", "The remaining notes are on the crystal's structure and ground state.", "Without a U, the gap in r²SCAN+rVV10 of a compound with moments on an open d shell can be several times too narrow.", "r²SCAN+rVV10 can choose the wrong magnetic order, or give one to a crystal that really has none."], "caution": "The crystal's structure or ground state is in some doubt; see the notes after the results.", "values": {"curie_temperature_K": null, "mean_field_temperature_K": null, "curie_weiss_temperature_K": 1.5, "model_keeps_the_order": false, "magnon_bandwidth_meV": null, "mean_spins_with_what_they_induce_μB": {"Cu1": 1.0, "Cu2": 1.0}, "chief_couplings": [{"pair": "Cu1–Cu1", "distance_Å": 4.38, "neighbours": 2, "J_meV": 0.05}, {"pair": "Cu2–Cu2", "distance_Å": 5.54, "neighbours": 4, "J_meV": 0.02}, {"pair": "Cu2–Cu2", "distance_Å": 8.76, "neighbours": 2, "J_meV": -0.02}, {"pair": "Cu1–Cu2", "distance_Å": 5.64, "neighbours": 2, "J_meV": 0.1}, {"pair": "Cu1–Cu2", "distance_Å": 6.55, "neighbours": 2, "J_meV": 0.01}, {"pair": "Cu1–Cu2", "distance_Å": 7.4, "neighbours": 2, "J_meV": -0.01}, {"pair": "Cu1–Cu2", "distance_Å": 7.69, "neighbours": 2, "J_meV": -0.07}, {"pair": "Cu1–Cu2", "distance_Å": 8.11, "neighbours": 2, "J_meV": 0.13}]}, "structure": {"cell": {"a": 21.516, "b": 6.778, "c": 8.756, "beta": 99.92}, "sites": [["Cu", "4a", 0, 0, 0], ["Cu", "4c", 0.25, 0.25, 0], ["C", "8f", 0.0602, 0.3703, 0.1703], ["C", "8f", 0.1306, 0.4531, 0.8487], ["C", "8f", 0.1342, 0.0918, 0.4602], ["C", "8f", 0.2076, 0.1512, 0.3053], ["O", "4e", 0, 0.8665, 0.25], ["N", "8f", 0.0372, 0.2452, 0.0887], ["N", "8f", 0.0784, 0.4786, 0.7552], ["N", "8f", 0.0873, 0.1058, 0.5101], ["N", "8f", 0.1741, 0.4112, 0.9421], ["N", "8f", 0.1882, 0.0641, 0.4193], ["N", "8f", 0.2313, 0.2215, 0.2083], ["H", "8f", 0.0349, 0.2252, 0.7502]], "relaxed_in": "r²SCAN+rVV10", "starting_structure": "a measured one from the Crystallography Open Database"}, "ground_state": {"method": "r²SCAN+rVV10", "program": "dft", "energy_above_hull_meV_per_atom": 391, "magnetic_order": "ferromagnetic", "kind_of_order_is_decided_in_this_method": false}, "notes_on_the_results": {"notes": ["They are fitted to E = −Σ J e·e over pairs of unit vectors, so a positive J favours parallel spins. There are 12 couplings, out to 8.8 Å, which take in those of longer bonds. Of the couplings, 4 are too small to tell from none, and taken as none. The fit misses the energies by 0.00 meV per spin, where those energies span 0.40 meV per spin.", "All of one atom's couplings add up to: Cu1 +0.42, Cu2 +0.38 meV.", "Cooled in UppASD, the model ends in a spiral with a period of about 20 Å, 0.04 meV per spin below this order. That gain is 18.4% of the cooled state's energy. In that state the Cu1–Cu2 pairs at 5.64 Å that are parallel in this order have a mean cosine of +0.50, and the Cu1–Cu2 pairs at 7.69 Å that are parallel in this order have a mean cosine of −0.61.", "In a classical Monte Carlo (UppASD) the cooled state orders at 1.1 K, against 1.9 K in mean field. Since that state isn't the collinear order that was calculated, neither of its temperatures is given as a value.", "The remaining notes are on the crystal's structure and ground state.", "The magnetic order is undecided, since the lowest states are too close to rank with confidence.", "The gap depends on the order: in r²SCAN+rVV10 and on the same k-points, another state, with opposed spins and no net moment, has a gap that is 0.18 eV wider."]}, "run_times": {"this_property": ["r²SCAN+rVV10 single point, 20 runs (spin-polarised): from 11 s (50 atoms, 16 k-points) to 52 s (100 atoms, 10 k-points) on 16 vCPUs (AMD EPYC), summing to 9.7 min.", "UppASD, classical Heisenberg Monte Carlo temperature scan with the model's ground state (4 spins and 28 couplings per cell, supercells of some thousands of spins): 29 s on 16 vCPUs (AMD EPYC).", "Together these used 2.7 vCPU-hours."]}}